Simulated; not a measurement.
{"formula": "MgPdIn4", "space_group": "I4/mcm", "property": "electric field gradients and quadrupole couplings", "method": {"name": "r²SCAN", "program": "our DFT code", "known_error": "In our tests on 74 crystals, 83 quadrupole couplings of various elements lay typically 10% from the measured ones, and within 25% four times in five, though small ones can be far off."}, "notes": ["The gradients are for atoms at rest. Vzz is the tensor's principal value of largest size. A coupling is the size of eQVzz/h, for the isotope's tabulated quadrupole moment Q (Stone, IAEA, INDC(NDS)-0833, 2021).", "Spin–orbit coupling is left out, which can move the gradients at and beside In. In our tests it moved some heavy elements' by next to nothing, and Bi's in Bi₂Se₃ by over half.", "The gradient at Pd is what is left of large parts that cancel. In our repeats of gradients over 0.3 × 10²¹ V/m² that passed our other checks, our DFT code's and VASP's sizes differed by over a quarter at 3 of 36 sites of Pd and 12 of 55 of Pt."], "caution": "Some of these results are doubtful; see the notes after them.", "values": {"sites": {"Mg": {"Vzz_1e21_V_per_m2": -1.91, "asymmetry": 0.0, "isotope": "25Mg", "quadrupole_coupling_size_MHz": 9.19, "highest_NQR_line_MHz": 2.76}, "Pd": {"Vzz_1e21_V_per_m2": 1.3, "asymmetry": 0.0, "isotope": "105Pd", "quadrupole_coupling_size_MHz": 20.7, "highest_NQR_line_MHz": 6.21}, "In": {"Vzz_1e21_V_per_m2": -5.09, "asymmetry": 0.64, "Vzz_axis": "at right angles to c", "isotope": "115In", "quadrupole_coupling_size_MHz": 95.1, "highest_NQR_line_MHz": 15.3}}}, "structure": {"cell": {"a": 6.951, "c": 11.049}, "sites": [["Mg", "4c", 0, 0, 0], ["Pd", "4a", 0, 0, 0.25], ["In", "16l", 0.1549, 0.6549, 0.1402]], "relaxed_in": "r²SCAN", "starting_structure": "a calculated one from the Alexandria database"}, "ground_state": {"method": "r²SCAN", "program": "our DFT code", "energy_above_hull_meV_per_atom": 0, "magnetic_order": "none"}, "notes_on_the_results": {"notes": ["By Löwdin's projections, In's p orbital along the axis of Vzz holds 0.80 electrons, and the two across it 0.66 each on average. These counts move charge from anions to cations, so they compare only between sites with like neighbours, and to about 0.03 electron. In our tests an imbalance of under 0.2 electron followed the gradient poorly.", "At Mg and Pd, a coarser mesh of k-points may change the gradient by up to a quarter, or by 0.04 × 10²¹ V/m² where it is small.", "The remaining notes are on the crystal's structure and ground state.", "Learned potentials relaxed some other structures of this formula and put them higher, and DFT didn't calculate them, so one may still be lower."]}, "run_times": {"this_property": ["Our DFT code, r²SCAN single point with electric field gradients (12 atoms, 9×9×9 k-mesh): 10 s on 16 vCPUs (AMD EPYC).", "Our DFT code, r²SCAN single point with electric field gradients (12 atoms, 7×7×7 k-mesh): 19 s on 4 vCPUs (AMD EPYC).", "Our DFT code, r²SCAN single point (12 atoms, 7×7×7 k-mesh): 30 s on 4 vCPUs (AMD EPYC).", "Together these used 5.9 vCPU-minutes."]}}